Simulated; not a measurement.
{"material": "ZrO2 with In on 6.25% of the cation sites and compensating vacancies on 1.56% of the O sites, as a (111) film at 0% biaxial strain", "wanted": "its permittivity, stiffness and piezoelectric constants", "series": ["ZrO2 with 2 X on cation sites and 1 anion vacancy, in a cell of 32 formula units, as a (111) film at 0% strain: the element X changes", "Fluorite oxides with 2 In on cation sites and 1 anion vacancy, in a cell of 32 formula units, as a (111) film at 0% strain: the host changes", "ZrO2 with 2 In on cation sites and 1 anion vacancy, in a cell of 32 formula units, as a (111) film: the strain changes"], "method": "Plane-wave PAW DFT in our DFT code, at 0 K, in a neutral periodic cell of 32 formula units, Zr30In2O63, with a smooth cutoff centred at 570 eV (510 in HSE06). Structures were searched with the learned potential PET-MAD, and relaxed on the forces of r²SCAN+rVV10. The cations are in one fixed quasi-random arrangement. Vacancies and guest anions are on the lowest sites that a search of each stress-free phase found. The search for the tetragonal phase leans against forms in which Hf and Zr lose their eighth bond, so such a form can lie lower. The film is a bulk cell with no surfaces, whose plane is held at this strain from the same composition's stress-free polar phase (positive is tensile). It can stretch and shear out of that plane. The other phases are clamped to that plane, each in the lowest of the orientations that fit it best. One that wasn't found may last in an orientation that fits less well. Values in r²SCAN, PBEsol and LDA are each relaxed again in that functional, on its own lattice. Gaps are between the last filled and the first empty level on four k-points that include Γ, after a search for lower electronic states, and HSE06's are on the r²SCAN+rVV10 structures. Optical permittivities and Born charges are by perturbation theory, on k-points that our DFT code refines. The ions' harmonic response, the stiffness and the Berry phases are by finite differences on the k-point (¼, ¼, ¼).", "definitions": "Permittivities are relative and at fixed strain, stiffnesses are at fixed field, and piezoelectric constants are the proper ones. All are those of one domain, with no part from moving walls, hopping defects or a change of phase. Axes 1, 2 and 3 are x, y and z, which lie along or near each cell's a, b and c. In the polar phase a is the long axis, and c points along the polarisation as counted from the fluorite structure. The tetragonal phase has a cell like the fluorite's, and its fourfold axis is that of its largest shift, which is usually a. d33f is along the normal of the film, with the plane across it clamped. A mean is a third of the trace. Stiffnesses are the slopes of the stress in the strained state, and C13 is that of σ3. The effective polar frequency is that at which one vibration with all the Born charges' strength would give the ions' part of the permittivity. The shifts are means along axis 3, for a field or a strain along it, and linearity is tested only there. Coordinations are Hoppe's effective ones.", "known_errors": ["Mean errors of r²SCAN+rVV10 against measurements at room temperature, with marks that were set beforehand: monoclinic and polar fluorites' static permittivity, 17% on 4 values (mark 25%); bulk yttria-stabilised zirconia's static permittivity, 21% on 4 values (mark 20%) and 44% on 1 change with doping, which misses; doped tetragonal and cubic films' static permittivity, 41% on 6 values (mark 25%), which misses; yttria-stabilised zirconia's optical permittivity, 9% on 1 value (mark 10%).", "For HfO2 and its alloys alone, the sizes were off by these amounts: static permittivity −31 to +145% (8 values).", "For ZrO2 and its alloys alone, the sizes were off by these amounts: static permittivity −11 to +27% (6 values); optical permittivity +9% (1 value).", "Laboratories differ by up to about half on these permittivities. Stiffnesses, piezoelectric constants, strained films and uncompensated vacancies weren't checked against measurements.", "Against denser k-meshes, in one or two doped cells, the semilocal permittivities, stiffnesses and e33 moved by 0.2% at most, and the shears' e by under 2%, but the one k-point splits tetragonal HfO2's two equal principal values by up to 6%.", "In 16 polar cells VASP, along our DFT code's patterns of shifts, differed on average by 2.9% in the ions' part of ε33, 3.7% in e33 and 0.6% in C33.", "In 3 doped hafnias, the standard deviation between two or three quasi-random arrangements was 0 to 2% in the monoclinic phase's mean static permittivity, 1 to 5% in the polar one's, 18 to 39% in the tetragonal one's and 7 to 43% in e33.", "In 5 doped zirconias, the standard deviation between two or three quasi-random arrangements was 0 to 1% in the monoclinic phase's mean static permittivity, 1 to 10% in the polar one's, 2 to 7% in the tetragonal one's and 3 to 32% in e33."], "phases": {"polar orthorhombic (Pca2₁)": {"mean_static_permittivity": {"r²SCAN+rVV10": 24.6, "r²SCAN": 25.4, "PBEsol": 26.0, "LDA": 24.3}, "static_permittivity_normal_to_the_film": {"r²SCAN+rVV10": 24.4, "r²SCAN": 25.2, "PBEsol": 25.7, "LDA": 24.1}, "static_permittivity_11_22_33": {"r²SCAN+rVV10": [20.9, 25.8, 27.3], "r²SCAN": [21.3, 26.8, 28.2], "PBEsol": [22.1, 27.7, 28.1], "LDA": [20.8, 25.7, 26.3]}, "mean_optical_permittivity": {"r²SCAN+rVV10": 5.0, "r²SCAN": 4.98, "PBEsol": 5.46, "LDA": 5.44}, "e33_C_per_m2": {"r²SCAN+rVV10": -1.41, "r²SCAN": -1.27, "PBEsol": -1.34, "LDA": -1.53}, "e31_C_per_m2": {"r²SCAN+rVV10": -1.47, "r²SCAN": -1.74, "PBEsol": -1.4, "LDA": -1.02}, "e32_C_per_m2": {"r²SCAN+rVV10": -1.64, "r²SCAN": -1.63, "PBEsol": -1.54, "LDA": -1.48}, "e15_C_per_m2": {"r²SCAN+rVV10": -0.16, "r²SCAN": -0.21, "PBEsol": -0.17, "LDA": -0.09}, "e24_C_per_m2": {"r²SCAN+rVV10": 0.69, "r²SCAN": 0.69, "PBEsol": 0.73, "LDA": 0.74}, "d33f_pm_per_V": {"r²SCAN+rVV10": -2.0, "r²SCAN": -2.22, "PBEsol": -1.92, "LDA": -1.53}, "C11_C22_C33_GPa": {"r²SCAN+rVV10": [357, 378, 377], "r²SCAN": [336, 376, 379], "PBEsol": [345, 364, 363], "LDA": [381, 382, 376]}, "C23_C13_C12_GPa": {"r²SCAN+rVV10": [129, 112, 144], "r²SCAN": [128, 103, 133], "PBEsol": [127, 112, 141], "LDA": [135, 129, 161]}, "C44_C55_C66_GPa": {"r²SCAN+rVV10": [82, 79, 111], "r²SCAN": [80, 74, 106], "PBEsol": [76, 75, 106], "LDA": [81, 82, 114]}, "gap_eV": {"r²SCAN+rVV10": 3.84, "r²SCAN": 3.9, "PBEsol": 3.42, "LDA": 3.41, "HSE06": 4.95}, "lattice_constants_A": {"r²SCAN+rVV10": [5.276, 5.069, 5.096], "r²SCAN": [5.293, 5.08, 5.109], "PBEsol": [5.265, 5.059, 5.085], "LDA": [5.22, 5.024, 5.045]}, "what_explains_them_in_r²SCAN+rVV10": {"volume_per_cation_site_A3": 34.07, "density_g_per_cm3": 6.053, "by_element": {"In": {"coordination": 6.2, "bond_A": 2.186, "bader_charge_e": 2.0, "mean_born_charge_e": 3.66, "shift_against_O_pm_per_MV_per_cm": 1.0, "shift_against_O_pm_per_percent_of_strain": -1.22}, "Zr": {"coordination": 6.7, "bond_A": 2.144, "bader_charge_e": 2.69, "mean_born_charge_e": 5.34, "shift_against_O_pm_per_MV_per_cm": 0.93, "shift_against_O_pm_per_percent_of_strain": -1.06}, "O": {"coordination": 3.4, "bond_A": 2.145, "bader_charge_e": -1.34, "mean_born_charge_e": -2.66}}, "mean_stress_in_the_plane_GPa": 0.1, "anions'_mean_polar_shift_A": 0.267, "vacancies'_and_guest_anions'_sites": [{"what": "anion vacancy", "bonded_sites": ["In", "Zr", "Zr"], "nearest_dopant_A": 2.2}], "effective_polar_frequency_per_cm": 302, "ions'_part_of_the_permittivity_33": {"linear": 22.3, "between fields of ±1 MV/cm": 22.3}, "with_the_ions_clamped": {"e33_C_per_m2": 0.61, "C33_GPa": 421}, "ions'_part_of_e33_C_per_m2": {"linear": -2.02, "between strains of ±0.5%": -2.03}}}, "tetragonal (P4₂/nmc)": {"orientation": "It has its fourfold axis at about 55° to the film's normal.", "mean_static_permittivity": {"r²SCAN+rVV10": 47.1, "r²SCAN": 54.7, "PBEsol": 51.1, "LDA": 40.4}, "static_permittivity_normal_to_the_film": {"r²SCAN+rVV10": 47.3, "r²SCAN": 55.5, "PBEsol": 50.9, "LDA": 39.2}, "static_permittivity's_principal_values": {"r²SCAN+rVV10": [19.1, 58.9, 63.4], "r²SCAN": [19.0, 69.7, 75.6], "PBEsol": [20.5, 64.1, 68.7], "LDA": [20.9, 49.2, 51.2]}, "mean_optical_permittivity": {"r²SCAN+rVV10": 5.05, "r²SCAN": 5.02, "PBEsol": 5.53, "LDA": 5.53}, "gap_eV": {"r²SCAN+rVV10": 4.15, "r²SCAN": 4.14, "PBEsol": 3.6, "LDA": 3.65, "HSE06": 5.23}, "lattice_constants_A": {"r²SCAN+rVV10": [5.206, 5.087, 5.093], "r²SCAN": [5.229, 5.098, 5.104], "PBEsol": [5.189, 5.077, 5.082], "LDA": [5.13, 5.04, 5.045]}, "share_of_Hf_and_Zr_with_eight_bonds_of_those_that_vacancies_allow": {"r²SCAN+rVV10": 1.0, "r²SCAN": 1.0, "PBEsol": 1.0, "LDA": 1.0}, "what_explains_them_in_r²SCAN+rVV10": {"angles_deg": [89.9, 90.8, 90.5], "volume_per_cation_site_A3": 33.72, "density_g_per_cm3": 6.117, "by_element": {"In": {"coordination": 6.2, "bond_A": 2.202, "bader_charge_e": 2.01, "mean_born_charge_e": 3.64, "shift_against_O_pm_per_MV_per_cm": 2.09}, "Zr": {"coordination": 6.6, "bond_A": 2.155, "bader_charge_e": 2.69, "mean_born_charge_e": 5.41, "shift_against_O_pm_per_MV_per_cm": 2.3}, "O": {"coordination": 3.3, "bond_A": 2.157, "bader_charge_e": -1.35, "mean_born_charge_e": -2.69}}, "mean_stress_in_the_plane_GPa": 0.7, "anions'_mean_tetragonal_shift_along_a_b_c_A": [0.25, 0.0, 0.01], "vacancies'_and_guest_anions'_sites": [{"what": "anion vacancy", "bonded_sites": ["In", "Zr", "Zr", "Zr"], "nearest_dopant_A": 2.1}], "effective_polar_frequency_per_cm": 208, "ions'_part_of_the_permittivity_33": {"linear": 56.5, "between fields of ±1 MV/cm": 56.4}}}, "monoclinic (P2₁/c)": {"not_found": "It relaxed to a structure nearer to the polar phase. It ended 0.33 Å rms from the pure polar phase, with 2 atoms over 0.7 Å from its sites, and 44% of the way to the monoclinic phase."}}, "r²SCAN+rVV10_structure_of_the_polar_phase": {"cell_A": [[10.553, -0.001, -0.008], [0.015, 10.137, -0.008], [0.015, -0.001, 10.192]], "fractional_positions": {"In": "0.9893 0.9873 0.0130; 0.7659 0.4963 0.7450", "Zr": "0.9843 0.9915 0.5019; 0.0141 0.7609 0.7519; 0.0158 0.7586 0.2507; 0.9834 0.4921 0.0008; 0.9849 0.4966 0.4938; 0.0248 0.2786 0.7411; 0.0142 0.2568 0.2501; 0.7478 0.9840 0.7421; 0.7647 0.9903 0.2484; 0.7347 0.7581 0.9969; 0.7331 0.7554 0.4955; 0.7651 0.4909 0.2495; 0.7381 0.2587 0.0014; 0.7373 0.2598 0.5028; 0.4839 0.9923 0.0016; 0.4818 0.9911 0.4991; 0.5125 0.7546 0.7495; 0.5151 0.7570 0.2480; 0.4867 0.4875 0.0028; 0.4856 0.4898 0.5007; 0.5175 0.2589 0.7521; 0.5169 0.2572 0.2515; 0.2635 0.9908 0.7534; 0.2650 0.9902 0.2513; 0.2355 0.7565 0.0005; 0.2335 0.7584 0.5024; 0.2703 0.4944 0.7523; 0.2656 0.4911 0.2503; 0.2325 0.2575 0.0018; 0.2365 0.2566 0.4979", "O": "0.8656 0.8847 0.8710; 0.8800 0.8554 0.6241; 0.8653 0.8582 0.3756; 0.8804 0.8468 0.1270; 0.9335 0.5953 0.8254; 0.8170 0.5911 0.5549; 0.9346 0.5888 0.3138; 0.8141 0.5878 0.0660; 0.8806 0.3361 0.8744; 0.8884 0.3617 0.6188; 0.8646 0.3557 0.3728; 0.8843 0.3589 0.1254; 0.8282 0.0994 0.5927; 0.9313 0.0917 0.3275; 0.8194 0.0944 0.0762; 0.6082 0.8936 0.8720; 0.6284 0.8901 0.6198; 0.6131 0.8932 0.3718; 0.6345 0.8935 0.1214; 0.6851 0.6710 0.8155; 0.5652 0.6580 0.5686; 0.6837 0.6605 0.3157; 0.5682 0.6587 0.0678; 0.6161 0.3888 0.8783; 0.6336 0.3902 0.6247; 0.6165 0.3922 0.3759; 0.6342 0.3924 0.1271; 0.6899 0.1538 0.8261; 0.5734 0.1518 0.5778; 0.6827 0.1559 0.3276; 0.5689 0.1575 0.0744; 0.3638 0.8559 0.8747; 0.3812 0.8570 0.6251; 0.3641 0.8551 0.3747; 0.3862 0.8565 0.1244; 0.4359 0.5877 0.8224; 0.3179 0.5907 0.5716; 0.4345 0.5890 0.3190; 0.3183 0.5893 0.0709; 0.3662 0.3540 0.8752; 0.3860 0.3547 0.6257; 0.3661 0.3562 0.3750; 0.3846 0.3538 0.1258; 0.4281 0.0936 0.8231; 0.3175 0.0917 0.5735; 0.4318 0.0917 0.3235; 0.3163 0.0901 0.0715; 0.1149 0.8938 0.8770; 0.1319 0.8961 0.6269; 0.1150 0.8932 0.3776; 0.1402 0.8859 0.1310; 0.1853 0.6631 0.8172; 0.0655 0.6619 0.5720; 0.1825 0.6564 0.3249; 0.0681 0.6572 0.0706; 0.1229 0.4017 0.8728; 0.1368 0.3975 0.6235; 0.1158 0.3914 0.3737; 0.1349 0.3935 0.1242; 0.1626 0.1535 0.8246; 0.0697 0.1603 0.5731; 0.1827 0.1572 0.3231; 0.0695 0.1620 0.0756"}}, "run_times": ["one phase's search with PET-MAD, and its r²SCAN+rVV10 relaxations in our DFT code, 6 runs (95 atoms): 459 to 1,641 s each on 8 vCPUs (AMD EPYC).", "one phase's r²SCAN+rVV10 relaxations in our DFT code as a clamped film, with starts and steps from PET-MAD, 3 runs (95 atoms): 169 to 417 s each on 8 vCPUs (AMD EPYC).", "r²SCAN+rVV10 relaxations and responses to fields and strains, for 2 phases, in our DFT code (95 atoms): 125 s on one H100.", "the phases relaxed again in r²SCAN, in our DFT code, with steps from PET-MAD (95 atoms): 153 s on 8 vCPUs (AMD EPYC).", "r²SCAN relaxations and responses to fields and strains, for 2 phases, in our DFT code (95 atoms): 71 s on one H100.", "the phases relaxed again in PBEsol, in our DFT code, with steps from PET-MAD (95 atoms): 84 s on 8 vCPUs (AMD EPYC).", "PBEsol relaxations and responses to fields and strains, for 2 phases, in our DFT code (95 atoms): 67 s on one H100.", "the phases relaxed again in LDA, in our DFT code, with steps from PET-MAD (95 atoms): 86 s on 8 vCPUs (AMD EPYC).", "LDA relaxations and responses to fields and strains, for 2 phases, in our DFT code (95 atoms): 54 s on one H100.", "HSE06 single points in our DFT code, with a search for lower electronic states (95 atoms): 18 s on one H100."]}